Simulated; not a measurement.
{"film": "amorphous Ga–Zn oxide (Ga:Zn = 5:1)", "defect": "an oxygen vacancy", "method": "Plane-wave PAW DFT in VASP 6.6.1, with the potentials In_d, Ga_d_GW, Zn, O and H, at 450 eV, in a periodic amorphous cell of about 72 metal atoms, made self-consistent at the one k-point (¼, ¼, ¼). Each run begins with a rough one in PBEsol, which in a charged cell gives a BRMIX warning, as it starts from neutral atoms. Every run is a single point at a structure that r²SCAN relaxed in our DFT code, in a cell that a learned potential had quenched. A defect's structure is a minimum from a search about one site. It needn't be the lowest there, nor its charge the stable one. The cell has one defect for about 100 O, and a uniform background cancels any charge. Its O are matched to the perfect film's by the least movement, which also names any vacant site, and a distance from the defect is from the nearest of that site and its H. r²SCAN and LAK are meta-GGAs, and HSE06 is a screened hybrid. A hyperfine coupling, as ESR or ENDOR sees it, is between the cell's one unpaired electron and a nucleus, with the atoms at rest, scalar relativity and no spin–orbit coupling. It has an isotropic (Fermi contact) part and a dipolar one, and its principal values include both. The core's polarisation is included for O, and left out for the metals. The nuclear g-factors are 5.586 for ¹H, −0.758 for ¹⁷O, 1.231 for ¹¹⁵In, 1.344 for ⁶⁹Ga and 0.350 for ⁶⁷Zn, from PySCF's table. An atom's spin is that within its own sphere, so the atoms' spins add up to less than one, and H's small sphere holds only about 37% of a neutral H atom's. The spread is the share of the atoms over which the spin lies, by the participation ratio of their spins' sizes. The pattern's standard deviation is that in field of all the ESR lines together, resolved splittings included, from the couplings of all the cell's In, Ga and H, taken as those isotopes, over all directions, at a g of 2 and in a much greater field. It isn't one line's width, and where one nucleus gives most of it, ESR may see separate lines. In, Ga and Zn count as bonded to O within 2.65, 2.35 and 2.5 Å, and to H within 2.45, 2.2 and 2.25, and H to O within 1.3.", "film's_making": "The film is modelled by 8 cubic, periodic and stoichiometric cells of 174 atoms, with no surface and no hydrogen of their own. A learned potential cooled each from a melt, at 10 K/ps from 1,900 to 700 K, at no pressure. r²SCAN relaxed the cells to zero pressure, though a cube keeps a shear stress of about 1 GPa, and aged them: it put a vacancy (neutral, and +2) or a proton at each O, or a hydride beside each metal atom, relaxed, undid that and relaxed again, and kept any form that was over 0.04 eV lower with no O–O or metal–metal bond. A wider search can still find lower ones. A sputtered or ALD film isn't made so, and its structure may differ.", "known_errors": "Such a form is almost never the stable one, and many sites have none. Of about 2,100, 99% lay over the mean of the two neighbouring charges in HSE06, and a neutral H atom by 1.7 to 3.2 eV. In eight small radicals in r²SCAN, each element's largest principal values were on average within 3% of those of PySCF with all electrons. In another, whose spin lies in a p orbital of O, r²SCAN's isotropic part there was 50% too large, and HSE06's 4%. At a Zn with spin in its d shell, the core's term that is left out can exceed the isotropic coupling. In six defects' cells in r²SCAN, four k-points moved the largest isotropic coupling by at most 3%, though in three the gap closed, so a larger cell, which wasn't tried, might not hold the electron so. LAK's and HSE06's values are at r²SCAN's structure, and would differ at their own. No second code has repeated a film.", "lab_check": "Against the largest principal values at ten nuclei, of interstitial Zn in ZnSe, H in CaF₂, muonium in MgO and the radicals ZnH, GaO and InO, HSE06's median miss was 5%, with eight within 30%, which passes our bars of 15% and three quarters. r²SCAN's was 5%, and LAK's 6%. But the only Ga and In among them, in GaO and InO, were 46 and 68% too small in HSE06, 30 and 44% in r²SCAN, and 10 and 12% in LAK. We found no measured coupling of a vacancy, or in a film.", "series": "Hyperfine couplings: oxygen vacancies in amorphous Ga–Zn oxide (Ga:Zn = 5:1)", "cell": {"name": "cell 4, site 169", "atoms_with_no_defect": "Ga60 Zn12 O102", "side_Å": 12.78, "film's_density_g/cm³": 5.2}, "charge": "+1", "metals_about_the_vacant_site_in_the_perfect_film": "Ga3", "atoms_within_4_Å_of_the_defect_or_described_below,_by_their_numbers_in_this_cell,_xyz_in_Å": "the vacant site: 0.00 0.00 0.00; Ga 53: -1.30 0.95 0.28; O 132: -2.14 -0.75 0.50; Ga 37: -1.14 -2.32 0.81; O 120: 2.71 0.06 -0.17; Ga 46: 2.17 1.53 0.78; O 98: -0.45 -1.39 2.47; O 115: 1.21 1.33 2.30; O 78: -1.44 1.54 2.10; O 127: 1.74 2.35 -0.84; Ga 59: -0.13 0.35 3.08; O 129: -2.59 1.81 -0.74; Ga 11: 2.75 0.72 -1.91; O 172: -1.27 -3.03 -1.05; O 103: 1.44 0.97 -3.21; O 163: 0.26 -3.55 0.80; Zn 63: -3.62 0.10 -1.17; O 107: -2.80 -0.95 -2.60; Ga 34: -3.64 -1.27 1.75; Ga 29: -2.94 1.37 3.60; Ga 14: 2.14 4.09 -0.99", "about_this_form": ["The perfect film here is a lower form of the cell, to which the search for this defect led."], "electrons": "one more than O²⁻, OH⁻, H⁻ and H₂ need", "spin's_spread": {"r²SCAN": 0.019, "LAK": 0.02, "HSE06": 0.017}, "atom_with_the_most_spin_in_its_sphere": {"r²SCAN": "Ga 53", "LAK": "Ga 53", "HSE06": "Ga 53"}, "nuclei,_which_are_any_H_and_the_atoms_with_the_most_spin_or_contact_density": [{"nucleus": "⁶⁹Ga of atom 53", "neighbours": "O at 1.85, 1.91 and 1.92 Å; nearest metal Zn at 2.86 Å", "from_the_defect_Å": 1.63, "in_the_perfect_film": "O at 1.80, 1.86, 1.86 and 1.87 Å; nearest metal Zn at 2.78 Å", "moved_from_there_Å": 0.35, "spin_in_s,_p_and_d": {"r²SCAN": "0.201 0.137 -0.003", "LAK": "0.203 0.131 -0.004", "HSE06": "0.208 0.137 0.001"}, "isotropic_coupling_MHz": {"r²SCAN": 3964, "LAK": 4076, "HSE06": 4064}, "principal_values_MHz": {"r²SCAN": [3881, 3881, 4130], "LAK": [3989, 3990, 4249], "HSE06": [3979, 3980, 4235]}}, {"nucleus": "¹⁷O of atom 129", "neighbours_(and_how_many_O_each_metal_has)": "Ga at 1.84 Å (5 O), Ga at 1.85 Å (3 O), Zn at 2.04 Å (5 O)", "from_the_defect_Å": 3.24, "in_the_perfect_film": "Ga at 1.80 Å (4 O), Ga at 1.85 Å (5 O), Zn at 2.09 Å (5 O)", "moved_from_there_Å": 0.07, "spin_in_s,_p_and_d": {"r²SCAN": "0.007 0.063 0.000", "LAK": "0.007 0.069 0.000", "HSE06": "0.007 0.060 0.000"}, "isotropic_coupling_MHz": {"r²SCAN": -64.2, "LAK": -65.4, "HSE06": -63.1}, "principal_values_MHz": {"r²SCAN": [-50.9, -51.4, -90.3], "LAK": [-52.3, -52.5, -91.4], "HSE06": [-50.1, -50.8, -88.4]}}, {"nucleus": "¹⁷O of atom 132", "neighbours_(and_how_many_O_each_metal_has)": "Ga at 1.89 Å (5 O), Ga at 1.91 Å (3 O), Ga at 2.02 Å (5 O), Zn at 2.39 Å (5 O)", "from_the_defect_Å": 2.32, "in_the_perfect_film": "Ga at 1.87 Å (4 O), Ga at 1.91 Å (5 O), Ga at 1.94 Å (5 O), Zn at 2.46 Å (5 O)", "moved_from_there_Å": 0.21, "spin_in_s,_p_and_d": {"r²SCAN": "0.007 0.049 0.000", "LAK": "0.007 0.053 0.000", "HSE06": "0.008 0.048 0.000"}, "isotropic_coupling_MHz": {"r²SCAN": -67.3, "LAK": -67.6, "HSE06": -66.8}, "principal_values_MHz": {"r²SCAN": [-56.8, -57.5, -87.7], "LAK": [-57.2, -57.8, -87.7], "HSE06": [-56.4, -57.1, -86.9]}}, {"nucleus": "⁶⁹Ga of atom 34", "neighbours": "O at 1.88, 1.92, 2.00, 2.01 and 2.02 Å; nearest metal Ga at 2.85 Å", "from_the_defect_Å": 4.24, "in_the_perfect_film": "O at 1.90, 1.91, 1.93, 1.97 and 2.03 Å; nearest metal Ga at 2.86 Å", "moved_from_there_Å": 0.23, "spin_in_s,_p_and_d": {"r²SCAN": "0.004 0.003 0.001", "LAK": "0.004 0.003 0.001", "HSE06": "0.004 0.003 0.001"}, "isotropic_coupling_MHz": {"r²SCAN": 86.0, "LAK": 76.7, "HSE06": 71.0}, "principal_values_MHz": {"r²SCAN": [83.4, 83.5, 91.1], "LAK": [73.8, 73.9, 82.3], "HSE06": [68.5, 68.6, 76.0]}}, {"nucleus": "⁶⁹Ga of atom 29", "neighbours": "O at 1.86, 1.92, 1.92, 2.04 and 2.13 Å; nearest metal Zn at 3.02 Å", "from_the_defect_Å": 4.85, "in_the_perfect_film": "O at 1.85, 1.90, 1.92, 1.98 and 2.21 Å; nearest metal Ga at 3.04 Å", "moved_from_there_Å": 0.16, "spin_in_s,_p_and_d": {"r²SCAN": "0.004 0.002 0.001", "LAK": "0.003 0.002 0.001", "HSE06": "0.003 0.002 0.001"}, "isotropic_coupling_MHz": {"r²SCAN": 68.6, "LAK": 60.1, "HSE06": 59.2}, "principal_values_MHz": {"r²SCAN": [66.6, 66.9, 72.4], "LAK": [57.9, 58.2, 64.1], "HSE06": [57.2, 57.5, 63.0]}}, {"nucleus": "⁶⁹Ga of atom 14", "neighbours": "O at 1.79, 1.82, 1.89 and 1.90 Å; nearest metal Ga at 2.89 Å", "from_the_defect_Å": 4.72, "in_the_perfect_film": "O at 1.81, 1.86, 1.87 and 1.94 Å; nearest metal Ga at 2.97 Å", "moved_from_there_Å": 0.98, "spin_in_s,_p_and_d": {"r²SCAN": "0.001 0.001 0.000", "LAK": "0.001 0.001 0.000", "HSE06": "0.001 0.001 0.000"}, "isotropic_coupling_MHz": {"r²SCAN": 23.2, "LAK": 21.9, "HSE06": 19.4}, "principal_values_MHz": {"r²SCAN": [22.4, 22.7, 24.5], "LAK": [21.0, 21.2, 23.5], "HSE06": [18.7, 18.9, 20.7]}}], "ESR_pattern's_standard_deviation_mT": {"whole": {"r²SCAN": 158.5, "LAK": 162.9, "HSE06": 162.5}, "without_the_nucleus_that_adds_most": {"r²SCAN": 4.7, "LAK": 4.2, "HSE06": 4.0}}, "run_times": ["r²SCAN single point with spin, and hyperfine couplings, in VASP (173 atoms): 1,494 s on 16 vCPUs (AMD EPYC).", "LAK single point with spin, and hyperfine couplings, in VASP (173 atoms): 1,999 s on 16 vCPUs (Intel Xeon).", "HSE06 single point with spin, and hyperfine couplings, in VASP (173 atoms): 3,082 s on 32 vCPUs (AMD EPYC)."]}